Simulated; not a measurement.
{"formula": "Rb3K2OsO6", "space_group": "C2/m", "property": "relaxed structure and formation energy", "method": {"name": "r²SCAN", "program": "dft", "known_error": "On oxides and halides in our tests, it missed measured formation enthalpies by 0.07 eV per atom and volumes by 1% on average. Its competing phases and elements may have used any of our builds. Put on one zero, their energies agreed within 0.13 meV per atom in nine of ten, but about one magnetic run in fifty ended in another state."}, "notes": ["A learned potential took the relaxation's first steps, and DFT finished it. No distortion of lower symmetry was looked for, except any that an order of spins or orbitals brings, so the crystal may be unstable against one.", "The values with spin–orbit coupling rest on a further run, with no atom moved and the spins started along c. All the others leave it out.", "The hull is built from a list of measured and predicted phases of these elements, in the same method. Most of those were relaxed by a learned potential and then loosely by DFT, which in a few left the potential's cell as it was.", "In our tests the cohesive energies of 22 transition metals missed by 0.4 eV per atom on average, and a compound carries its elements' errors in proportion.", "A label such as Rb1 counts that element's sites, in the structure's order.", "The formation energy is relative to bcc Rb, bcc K, hcp Os and O₂ molecules.", "Our list of phases has no other structure of this formula, so none was compared.", "The magnetic orders were compared without spin–orbit coupling, which is strong on Os, and can change which is lowest.", "r²SCAN can choose the wrong magnetic order, or give one to a crystal that really has none."], "caution": "Some of these results are doubtful; see the notes after them.", "structure": {"cell": {"a": 6.408, "b": 10.975, "c": 6.424, "beta": 109.59}, "sites": [["Rb", "2a", 0, 0, 0], ["Rb", "4g", 0, 0.3285, 0], ["K", "4h", 0, 0.1656, 0.5], ["Os", "2d", 0, 0.5, 0.5], ["O", "4i", 0.3177, 0, 0.6857], ["O", "8j", 0.1828, 0.3777, 0.6803]], "relaxed_in": "r²SCAN", "before_relaxation": {"source": "a calculated one from the Alexandria database", "space_group": "C2/m", "cell": {"a": 6.511, "b": 11.196, "c": 6.51, "beta": 109.63}, "sites": [["Rb", "2a", 0, 0, 0], ["Rb", "4g", 0, 0.3322, 0], ["K", "4h", 0, 0.1665, 0.5], ["Os", "2d", 0, 0.5, 0.5], ["O", "4i", 0.3184, 0, 0.6826], ["O", "8j", 0.1829, 0.3777, 0.6823]]}}, "values": {"formation_energy_eV_per_atom": -1.507, "energy_above_hull_meV_per_atom": 0, "cohesive_energy_eV_per_atom": 3.93, "band_gap_eV": 0.15, "gap_is_direct": false, "least_direct_gap_eV": 0.18, "density_g_per_cm3": 4.84, "volume_Å3_per_atom": 17.73, "magnetic_order": "ferromagnetic", "kind_of_order_is_decided_in_this_method": false, "net_moment_μB_per_formula_unit": 1.0, "formation_energy_with_spin_orbit_eV_per_atom": -1.511, "band_gap_with_spin_orbit_eV": 0.16, "dimensions_of_bonding": 3, "is_polar": false, "nearest_neighbours_Å": {"Os–O": 1.9, "K–O": 2.69, "Rb–O": 2.71}, "neighbours": {"Rb1": "6 O (4 at 2.71 and 2 at 3.31 Å)", "Rb2": "6 O (2 at 2.72, 2 at 2.74 and 2 at 3.27 Å)", "K": "6 O (4 at 2.69 and 2 at 2.70 Å)", "Os": "6 O (4 at 1.90 and 2 at 1.93 Å) [OsO₆ octahedron]", "O1": "1 Os at 1.93 Å, 2 K at 2.69 Å and 3 Rb (2 at 2.72 and 1 at 3.31 Å)", "O2": "1 Os at 1.90 Å, 2 K at 2.69 and 2.70 Å and 3 Rb (1 at 2.71, 1 at 2.74 and 1 at 3.27 Å)"}, "shortest_distances_of_other_pairs_Å": {"Rb–Rb": 3.61, "K–K": 3.64, "K–Os": 3.67, "Rb–K": 3.68, "Rb–Os": 3.7}, "lowest_mixture_of_other_formulas": [{"formula": "Rb5OsO6", "space_group": "C2/m", "share_of_atoms": 0.6, "formation_energy_eV_per_atom": -1.475, "structure_is_by_analogy": true}, {"formula": "K5OsO6", "space_group": "C2/m", "share_of_atoms": 0.4, "formation_energy_eV_per_atom": -1.544, "structure_is_by_analogy": true}], "energy_above_that_mixture_meV_per_atom": -5}, "notes_on_the_results": {"notes": ["The relaxed crystal is itself among the listed phases, one from Alexandria.", "The magnetic order is undecided, since an order that lay near or below parallel spins in rougher runs has no final run on this structure.", "A distortion to a lower symmetry strains the crystal by up to 0.5% and shifts atoms by up to 0.04 Å, which is averaged out in the structure that is given. Before that averaging, Os has 6 O (2 at 1.87 and 4 at 1.93 Å).", "The band gap is indirect, from the zone-boundary point k = (0.5, 0.5, 0) to a point near k = (0.26, 0.78, −0.24). Both edges of the gap belong to the majority spin. The least direct gap within one spin lies at a point near k = (0.24, 0.21, −0.26). Here k is in the reciprocal axes of the conventional cell.", "Spin–orbit coupling changes the gap by at most a third, and on average narrows the direct gaps by under a third of the least one, so the bands are taken not to be inverted by it.", "Without a U, the gap in r²SCAN of a compound with moments on an open d shell can be several times too narrow."]}, "run_times": {"relaxation_and_ground_state": ["The learned potential PET-MAD, first guess at the structure, which DFT may not use (12 atoms): 14 s on 4 vCPUs (AMD EPYC).", "r²SCAN single point, 6 runs (12 atoms): from 11 s (100 k-points, light settings) to 32 s (96 k-points, spin-polarised, light settings) on 4 vCPUs (Intel Xeon), summing to 2.4 min.", "r²SCAN single point, 11 runs (spin-polarised): from 8 s (24 atoms, 50 k-points, light settings) to 2.1 min (24 atoms, 256 k-points) on 16 vCPUs, summing to 6.0 min.", "r²SCAN relaxation, 2 runs (spin-polarised): 66 s (12 atoms, 192 k-points, 8 steps) and 2.0 min (24 atoms, 108 k-points, 10 steps) on 16 vCPUs (Intel Xeon).", "r²SCAN single point with band energies, 4 runs (12 atoms, spin-polarised): from 7 s (4×4×4 k-mesh, bands at 19 k-points) to 37 s (210 k-points, bands at 91 k-points) on 16 vCPUs, summing to 91 s.", "r²SCAN+SOC single point with band energies, 2 runs (12 atoms, 4×4×4 k-mesh): 17 s (bands at 19 k-points) and 18 s (with a search for the band edges over many further k-points) on 16 vCPUs (AMD EPYC).", "Together these used 3.2 vCPU-hours."]}}